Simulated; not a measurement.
{"formula": "HfTiAs2", "space_group": "P-6m2", "property": "Bader charges", "method": {"name": "r²SCAN, with Bader's analysis of the density", "program": "our DFT code", "known_error": "In our tests on over 100 crystals, our DFT code's and VASP's mean charges of an element differed by 0.01 e in the median, and by about 0.3 e at most, in perchlorates, where our DFT code's match a calculation with all the electrons."}, "notes": ["Sites are numbered by element in the order of the structure's list, and are given only where an element's atoms differ by 0.05 e or more.", "A Bader charge is not an oxidation state: in a salt it's usually smaller, and in an alloy it also counts how the atoms share the space.", "Our own script averages the atoms' charges, and gives any maximum of the density on a bond between two like atoms of a non-metal or metalloid to those atoms.", "Electrons between the atoms, as in an electride, count as an atom's unless the density has a maximum there.", "The values leave out spin–orbit coupling."], "values": {"mean_charges_e": {"Hf": 1.69, "Ti": 1.45, "As": -1.57}, "charges_of_unlike_sites_e": {"As1": -1.35, "As2": -1.57, "As3": -1.68}, "mean_basin_volumes_Å3": {"Hf": 14.0, "Ti": 10.5, "As": 24.8}}, "structure": {"cell": {"a": 3.723, "c": 12.353}, "sites": [["Hf", "2g", 0, 0, 0.3621], ["Ti", "2h", "1/3", "2/3", 0.1278], ["As", "1a", 0, 0, 0], ["As", "1d", "1/3", "2/3", 0.5], ["As", "2i", "2/3", "1/3", 0.2374]], "relaxed_in": "r²SCAN", "starting_structure": "a calculated one from the Open Quantum Materials Database"}, "ground_state": {"method": "r²SCAN", "program": "our DFT code", "energy_above_hull_meV_per_atom": 3, "magnetic_order": "none"}, "run_times": {"this_property": ["Our DFT code, r²SCAN single point with Bader charges (8 atoms, 676 k-points): 23 s on 4 vCPUs (AMD EPYC)."]}}